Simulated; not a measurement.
{"formula": "MnTiN2", "space_group": "Pnma", "property": "Bader charges", "method": {"name": "r²SCAN, with Bader's analysis of the density", "program": "our DFT code", "known_error": "In our tests on over 100 crystals, our DFT code's and VASP's mean charges of an element differed by 0.01 e in the median, and by about 0.3 e at most, in perchlorates, where our DFT code's match a calculation with all the electrons."}, "notes": ["A Bader charge is not an oxidation state: in a salt it's usually smaller, and in an alloy it also counts how the atoms share the space.", "Our own script averages the atoms' charges, and gives any maximum of the density on a bond between two like atoms of a non-metal or metalloid to those atoms.", "Electrons between the atoms, as in an electride, count as an atom's unless the density has a maximum there.", "The remaining notes are on the crystal's structure and ground state.", "r²SCAN can give a metal moments that are too large, or that the real one lacks, and can choose the wrong order."], "values": {"mean_charges_e": {"Mn": 1.38, "Ti": 1.96, "N": -1.67}, "mean_basin_volumes_Å3": {"Mn": 9.6, "Ti": 8.1, "N": 13.3}}, "structure": {"cell": {"a": 6.083, "b": 4.183, "c": 6.972}, "sites": [["Mn", "4c", 0.0829, 0.25, 0.1244], ["Ti", "4c", 0.0853, 0.25, 0.6259], ["N", "4c", 0.4122, 0.25, 0.6343], ["N", "4c", 0.4207, 0.25, 0.1171]], "relaxed_in": "r²SCAN", "starting_structure": "a calculated one from the Alexandria database"}, "ground_state": {"method": "r²SCAN", "program": "our DFT code", "energy_above_hull_meV_per_atom": 1, "magnetic_order": "antiferromagnetic"}, "run_times": {"this_property": ["Our DFT code, r²SCAN single point with Bader charges (16 atoms, 480 k-points, spin-polarised): 72 s on 16 vCPUs (Intel Xeon)."]}}